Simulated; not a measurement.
{"formula": "MgNbRh2", "space_group": "I4/mmm", "property": "orbital make-up of the electronic states", "method": {"name": "r²SCAN, with Löwdin's projections of the states", "program": "our DFT code", "known_error": "In our tests on 61 crystals, our DFT code and VASP agreed within 0.05 eV on a centre and 1 point on a share nine times in ten, but another choice of orbitals often changes a share by 10 to 60% of itself, and typically moves a centre by 0.1 eV, or by 0.3 for an early metal's d and 0.7 for a metal's p."}, "notes": ["Our DFT code projects the states on free atoms' orbitals, made orthogonal by Löwdin's method, and our own script averages over energy, so counts and shares are approximate.", "A shell's centre is the mean energy of the middle 80% of its filled states, over all its element's atoms, and its marks are the means around their 10% and 90% points. Its count includes its share of the bonds, so a formally empty shell has one too.", "Energies are from the Fermi level, and states are counted down to −12 eV, or −17 for Nb 4d. A shell may have gaps between its marks, so its centre is a mean and needn't be a level. Weight in a distant band can pull a mark far out, and the centre too.", "Densities of states are of both spins, and are converged to about 5%, except beside narrow peaks and in dips. Those at the Fermi level are averaged over about 0.1 eV, so beside a steep edge they take in its tail.", "The rest of the states lies in shells that aren't named, such as most elements' outer s, or in no orbital, as between the atoms. Most metals' empty p shells aren't projected on, so their neighbours' counts and shares take in part of that weight."], "caution": "The crystal's structure or ground state is in some doubt; see the notes after the results.", "structure": {"cell": {"a": 4.249, "c": 6.775}, "sites": [["Mg", "2a", 0, 0, 0], ["Nb", "2b", 0, 0, 0.5], ["Rh", "4d", 0, 0.5, 0.25]], "relaxed_in": "r²SCAN", "starting_structure": "a calculated one from the Open Quantum Materials Database"}, "values": {"filled_shells": {"Nb 4d": {"electrons_per_atom": 4.2, "centre_eV": -3.29, "lower_mark_eV": -5.1, "upper_mark_eV": -0.8}, "Rh 4d": {"electrons_per_atom": 8.4, "centre_eV": -3.24, "lower_mark_eV": -4.8, "upper_mark_eV": -1.6}}, "states_at_the_fermi_level_per_eV_per_atom": 0.36, "mean_states_per_eV_per_atom_in_ranges_from_the_fermi_level": {"−1.5 to 0 eV": 0.43, "−0.3 to 0 eV": 0.34, "0 to 0.3 eV": 0.51, "0 to 1.5 eV": 0.99}, "shares_at_the_fermi_level_percent": {"Rh 4d": 43, "Nb 4d": 42, "the rest": 16}, "states_at_the_fermi_level_per_eV_per_atom_of_its_element": {"Nb 4d": 0.61, "Rh 4d": 0.31}}, "ground_state": {"method": "r²SCAN", "program": "our DFT code", "energy_above_hull_meV_per_atom": 13, "magnetic_order": "none"}, "notes_on_the_results": {"notes": ["Within 1.5 eV of the Fermi level the density of states, per eV and atom and averaged over about 0.1 eV, is highest (1.57) at +1.30 eV. Within 1.5 eV of the Fermi level it is lowest (0.33) at −0.30 eV.", "The remaining notes are on the crystal's structure and ground state.", "Learned potentials relaxed some other structures of this formula and put them higher, and DFT didn't calculate them, so one may still be lower."]}, "run_times": {"this_property": ["Our DFT code, r²SCAN single point with density of states (4 atoms, 11×11×11 k-mesh, 19×19×19 k-mesh for the density of states): 27 s on 4 vCPUs (AMD EPYC)."]}}